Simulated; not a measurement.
{"material": "amorphous SiO₂/largely crystalline HfO₂ with an oxide layer of 75% Ca and 25% Sn", "family": "dipole layers between amorphous silica and largely crystalline hafnia", "design": {"dopant": "Sn", "codopant": "Ca", "share": 75}, "added_cations_1e14_per_cm2": {"Ca": 5.44, "Sn": 1.81}, "method": "Learned potentials made this structure. NEP89 quenched the two films, and PET-MAD relaxed them, and then, with every mass set to 25 u, melted the middle of the stack at 5000 K, held it at 3200 K for 4.5 ps, cooled it to 1400 K in 9 ps and then to 100 K, and relaxed it. r²SCAN at 500 eV (PAW, Γ point, dipole correction) then relaxed it for up to 12 steps, towards 0.12 eV/Å. Atoms tagged 0 stayed where the potentials put them, and those tagged 2 moved as one body. The undoped stacks' and crystalline oxides' values were calculated beforehand in the DFT code, with the same PAW files. A threshold shift is the vacuum step of a blank, which is the same stack with a layer of HfO₂, less this stack's.", "check_against_measurements": "This method missed its check: for six elements, differences between mean shifts were 0.32 V off, where 0.25 was allowed and predicting no change gives 0.44. That supports a large change's direction, and not its size. The other quantities are unchecked. No measured shift was compared for Ca. No measured shift was compared for Sn.", "limits": "There is no silicon channel, gate metal or fixed charge, and the layer was put at the interface by hand. The potentials have no explicit long-range electrostatics. PET-MAD's energies favour large dipoles more than r²SCAN's do, so it probably exaggerates differences between layers. The slab's free faces can set its gap. The melt's height is fixed by an assumed volume for each oxide, which the added thickness mostly repeats.", "note": "This is one small glass. Its step scatters from glass to glass by 0.6 to 1.2 V, depending on the layer, so only the mean of many is a prediction. A state's shares are as the DFT code divides it among the atoms, and another division would give other shares.", "zero_of_the_shifts": "The blank only adds HfO₂ to HfO₂, which should shift nothing, yet its vacuum step lies 0.26 ± 0.05 V from that of the stack with no layer, for an unknown cause. So the zero of these shifts is unsure by about that much, and those from the blank were mostly more negative than the measured ones.", "threshold_shift_of_all_cells_V": {"mean": -0.666, "standard_error": 0.08, "cells": 123, "mean_from_the_stack_with_no_layer": -0.394}, "r2SCAN": {"vacuum_step_hafnia_less_silica_eV": -1.47, "slab_gap_eV": 3.415, "highest_filled_state_shares": {"O": 0.95, "Si": 0.0, "Hf": 0.02, "Ca": 0.01, "Sn": 0.01}, "lowest_empty_state_shares": {"O": 0.56, "Si": 0.0, "Hf": 0.14, "Ca": 0.02, "Sn": 0.29}, "threshold_shift_V": -0.089, "largest_force_left_eV_per_angstrom": 0.096, "dopants": {"Ca": {"effective_coordination_number": 5.64, "oxygen_bond_angstrom": 2.426, "share_of_its_oxygens_on_Si": 0.41, "share_of_its_oxygens_on_Hf": 0.76}, "Sn": {"effective_coordination_number": 4.64, "oxygen_bond_angstrom": 2.017, "share_of_its_oxygens_on_Si": 0.0, "share_of_its_oxygens_on_Hf": 1.0}}, "Si_O_Si_bridges": 42, "oxygens_on_one_Si": 12, "O_O_bonds": 0}, "structure_from_the_learned_potentials": {"cell_angstrom": [10.5, 10.5, 29.0], "elements": "O O Si O O O O Si Si O O Si O O O Si O O Si Si Si O O Si O O O Si O O Si Si O O O O O Si Si O O O Si Si O O Si O O Si O O O O O O O O O Si O Si Si O O O O Si Si O O Si O Hf O Hf O Hf Hf O O Hf Hf O O O O Hf O O O O O O O Hf O Hf O Hf O Hf O O Hf O O Hf O O O Hf O Hf O O O O O Hf O O O Hf O O O O Hf Hf O Hf Hf Hf O O O Hf O O O O O Hf Ca Ca O O O O O O Sn O Ca Ca Ca O Sn O Ca O", "tags": "011101000101001110010010000011001100010010101110111010100001101011110111112211121121222211222112111112122111222222221111121112121221121222211222111111111111111111", "positions_angstrom": [[2.293, 9.936, 7.278], [7.82, 0.559, 10.033], [3.442, 6.591, 11.22], [2.877, 5.09, 10.955], [10.026, 10.475, 7.483], [8.147, 9.035, 12.138], [7.614, 9.796, 6.175], [3.198, 8.731, 6.684], [0.568, 2.601, 8.751], [3.202, 1.298, 12.257], [9.346, 1.275, 5.386], [2.76, 0.568, 13.624], [1.461, 1.271, 8.759], [9.196, 4.045, 5.518], [5.353, 2.747, 12.169], [6.264, 6.061, 9.948], [8.59, 6.769, 13.317], [6.15, 9.936, 8.33], [1.002, 10.329, 8.178], [6.734, 3.668, 11.936], [3.392, 6.002, 7.56], [3.493, 7.612, 7.837], [7.989, 2.669, 11.619], [0.441, 7.893, 5.884], [5.853, 1.203, 6.368], [0.282, 7.858, 7.525], [1.754, 5.787, 7.627], [6.083, 5.442, 6.826], [7.41, 6.928, 10.735], [5.191, 0.518, 10.674], [0.398, 6.431, 8.336], [9.341, 2.633, 6.307], [6.444, 4.552, 10.564], [3.687, 2.679, 10.128], [2.081, 8.043, 5.612], [0.166, 2.857, 7.209], [4.703, 9.292, 6.202], [2.986, 4.057, 9.729], [6.062, 10.117, 6.714], [10.09, 9.16, 5.302], [5.022, 5.052, 17.558], [6.029, 2.026, 8.829], [1.5, 4.928, 16.379], [9.2, 10.286, 6.078], [0.833, 9.447, 9.52], [1.443, 3.808, 9.32], [9.631, 9.636, 12.456], [9.614, 5.577, 7.74], [9.73, 0.605, 11.77], [4.371, 1.789, 11.282], [9.794, 2.367, 9.743], [6.267, 6.156, 8.269], [10.106, 6.775, 19.044], [4.55, 5.86, 6.359], [2.55, 7.799, 10.599], [10.116, 6.56, 5.372], [7.469, 5.895, 6.052], [5.995, 3.833, 6.83], [8.076, 2.392, 7.287], [6.305, 0.568, 9.493], [3.601, 1.274, 14.897], [9.087, 5.544, 6.163], [8.846, 1.57, 10.789], [3.85, 4.76, 8.53], [2.779, 9.48, 13.483], [3.334, 6.765, 12.792], [4.862, 6.697, 10.463], [1.004, 8.184, 10.468], [6.465, 2.39, 7.312], [6.845, 4.413, 13.337], [0.328, 6.794, 9.885], [7.534, 7.493, 12.278], [7.67, 7.688, 19.043], [8.405, 5.762, 19.434], [4.705, 0.641, 21.688], [8.197, 1.903, 23.267], [0.248, 8.53, 11.858], [1.328, 0.175, 19.205], [4.273, 8.069, 14.011], [6.443, 3.054, 23.696], [3.058, 8.154, 15.721], [5.216, 0.552, 16.001], [9.943, 4.488, 22.165], [9.882, 9.477, 14.026], [4.704, 5.89, 21.683], [9.95, 0.612, 23.641], [1.194, 0.646, 21.684], [4.699, 7.15, 23.264], [9.922, 4.383, 20.06], [10.365, 1.726, 19.351], [9.953, 8.303, 23.694], [8.2, 8.619, 21.881], [4.702, 8.617, 21.876], [6.554, 4.817, 20.036], [5.808, 8.157, 16.826], [4.698, 1.903, 23.267], [10.414, 1.264, 16.276], [1.75, 2.049, 15.948], [1.02, 3.691, 17.447], [4.377, 1.128, 19.604], [7.194, 0.418, 15.633], [1.195, 1.903, 23.266], [4.955, 0.011, 17.989], [1.194, 3.37, 21.874], [1.196, 7.154, 23.261], [7.85, 5.153, 17.672], [2.745, 4.67, 19.99], [9.492, 8.418, 18.083], [6.454, 0.612, 23.639], [4.697, 3.364, 21.872], [2.947, 5.861, 23.626], [9.95, 9.74, 22.168], [8.193, 5.896, 21.684], [2.946, 4.484, 22.162], [8.195, 3.369, 21.876], [1.189, 5.894, 21.681], [4.447, 7.201, 19.025], [8.504, 10.244, 17.902], [6.496, 10.132, 20.029], [6.523, 3.587, 17.557], [2.996, 9.887, 20.038], [2.947, 8.301, 23.692], [2.532, 1.943, 19.66], [4.661, 5.14, 19.497], [9.943, 9.8, 20.041], [6.448, 5.861, 23.64], [0.959, 8.994, 18.101], [6.447, 8.302, 23.698], [4.168, 6.861, 16.77], [6.453, 9.736, 22.17], [8.205, 0.645, 21.686], [1.063, 3.385, 19.439], [8.506, 0.756, 19.631], [6.446, 4.488, 22.167], [9.484, 8.056, 16.192], [9.945, 3.054, 23.694], [2.947, 0.611, 23.634], [8.199, 7.15, 23.268], [2.946, 3.052, 23.692], [2.204, 0.766, 17.362], [5.091, 2.889, 19.085], [1.2, 8.62, 21.87], [9.944, 5.862, 23.636], [2.95, 9.736, 22.167], [1.746, 7.1, 19.487], [7.57, 8.847, 14.856], [5.421, 2.565, 16.207], [7.944, 3.228, 16.005], [2.285, 6.008, 17.321], [4.789, 6.242, 15.046], [2.511, 3.945, 15.496], [5.295, 9.7, 14.575], [8.538, 1.452, 16.566], [0.306, 5.448, 15.433], [1.037, 9.563, 15.79], [0.156, 7.239, 13.999], [8.414, 5.109, 15.019], [7.713, 2.14, 18.42], [5.941, 8.688, 18.704], [1.332, 1.077, 14.207], [4.737, 4.012, 14.454], [6.146, 7.695, 13.071]]}, "structure_after_r2SCAN": {"cell_angstrom": [10.5, 10.5, 29.0], "elements": "O O Si O O O O Si Si O O Si O O O Si O O Si Si Si O O Si O O O Si O O Si Si O O O O O Si Si O O O Si Si O O Si O O Si O O O O O O O O O Si O Si Si O O O O Si Si O O Si O Hf O Hf O Hf Hf O O Hf Hf O O O O Hf O O O O O O O Hf O Hf O Hf O Hf O O Hf O O Hf O O O Hf O Hf O O O O O Hf O O O Hf O O O O Hf Hf O Hf Hf Hf O O O Hf O O O O O Hf Ca Ca O O O O O O Sn O Ca Ca Ca O Sn O Ca O", "tags": "011101000101001110010010000011001100010010101110111010100001101011110111112211121121222211222112111112122111222222221111121112121221121222211222111111111111111111", "positions_angstrom": [[2.293, 9.936, 7.278], [7.857, 0.548, 9.994], [3.509, 6.614, 11.214], [2.923, 5.113, 10.972], [10.026, 10.475, 7.483], [8.294, 9.028, 12.034], [7.614, 9.796, 6.175], [3.198, 8.731, 6.684], [0.568, 2.601, 8.751], [3.244, 1.306, 12.189], [9.346, 1.275, 5.386], [2.89, 0.646, 13.604], [1.461, 1.271, 8.759], [9.196, 4.045, 5.518], [5.404, 2.791, 12.139], [6.334, 6.055, 9.939], [8.731, 6.817, 13.298], [6.15, 9.936, 8.33], [1.002, 10.329, 8.178], [6.809, 3.674, 11.892], [3.392, 6.002, 7.56], [3.493, 7.612, 7.837], [8.024, 2.629, 11.614], [0.441, 7.893, 5.884], [5.853, 1.203, 6.368], [0.282, 7.858, 7.525], [1.754, 5.787, 7.627], [6.083, 5.442, 6.826], [7.517, 6.895, 10.7], [5.243, 0.532, 10.682], [0.398, 6.431, 8.336], [9.341, 2.633, 6.307], [6.524, 4.534, 10.512], [3.726, 2.704, 10.108], [2.081, 8.043, 5.612], [0.166, 2.857, 7.209], [4.703, 9.292, 6.202], [2.994, 4.073, 9.741], [6.062, 10.117, 6.714], [10.09, 9.16, 5.302], [5.413, 5.08, 17.451], [6.029, 2.026, 8.829], [1.81, 4.997, 16.296], [9.2, 10.286, 6.078], [0.851, 9.437, 9.509], [1.453, 3.8, 9.342], [9.745, 9.668, 12.407], [9.614, 5.577, 7.74], [9.82, 0.629, 11.702], [4.429, 1.823, 11.251], [9.78, 2.398, 9.712], [6.267, 6.156, 8.269], [10.506, 6.815, 18.914], [4.55, 5.86, 6.359], [2.614, 7.784, 10.528], [10.116, 6.56, 5.372], [7.469, 5.895, 6.052], [5.995, 3.833, 6.83], [8.076, 2.392, 7.287], [6.334, 0.568, 9.483], [3.822, 1.368, 14.793], [9.087, 5.544, 6.163], [8.877, 1.558, 10.754], [3.85, 4.76, 8.53], [2.876, 9.546, 13.577], [3.415, 6.878, 12.776], [4.943, 6.686, 10.481], [1.067, 8.174, 10.445], [6.465, 2.39, 7.312], [6.981, 4.444, 13.272], [0.347, 6.796, 9.887], [7.676, 7.501, 12.224], [8.075, 7.718, 18.943], [8.801, 5.791, 19.293], [5.115, 0.734, 21.581], [8.607, 1.996, 23.16], [0.386, 8.559, 11.859], [1.728, 0.257, 19.116], [4.476, 8.146, 13.953], [6.853, 3.147, 23.589], [3.491, 8.325, 15.784], [5.472, 0.606, 15.857], [10.353, 4.582, 22.058], [9.988, 9.571, 13.978], [5.114, 5.984, 21.575], [10.36, 0.706, 23.534], [1.604, 0.74, 21.576], [5.109, 7.244, 23.157], [10.326, 4.46, 19.966], [10.764, 1.802, 19.308], [10.363, 8.397, 23.587], [8.61, 8.712, 21.774], [5.112, 8.711, 21.768], [6.968, 4.877, 19.941], [6.28, 8.145, 16.678], [5.108, 1.996, 23.16], [10.768, 1.207, 16.454], [2.035, 2.124, 15.947], [1.36, 3.766, 17.388], [4.788, 1.15, 19.479], [7.456, 0.407, 15.559], [1.605, 1.997, 23.159], [5.368, 0.029, 17.851], [1.604, 3.464, 21.767], [1.606, 7.247, 23.154], [8.233, 5.152, 17.538], [3.156, 4.751, 19.883], [9.904, 8.475, 17.993], [6.864, 0.706, 23.532], [5.107, 3.458, 21.765], [3.357, 5.954, 23.519], [10.36, 9.834, 22.06], [8.603, 5.99, 21.576], [3.356, 4.577, 22.055], [8.605, 3.463, 21.769], [1.599, 5.987, 21.574], [4.899, 7.262, 18.906], [8.766, 10.224, 17.839], [6.867, 10.192, 19.926], [6.888, 3.581, 17.428], [3.398, 9.961, 19.934], [3.357, 8.394, 23.585], [2.95, 2.017, 19.575], [5.085, 5.197, 19.393], [10.341, 9.866, 19.931], [6.858, 5.954, 23.533], [1.356, 9.075, 18.016], [6.857, 8.396, 23.59], [4.547, 6.918, 16.704], [6.863, 9.83, 22.063], [8.615, 0.739, 21.578], [1.472, 3.448, 19.381], [8.912, 0.818, 19.528], [6.856, 4.581, 22.059], [9.923, 8.116, 16.107], [10.355, 3.148, 23.587], [3.357, 0.705, 23.527], [8.609, 7.244, 23.161], [3.356, 3.146, 23.585], [2.666, 0.847, 17.299], [5.514, 2.919, 18.989], [1.61, 8.714, 21.763], [10.354, 5.956, 23.529], [3.36, 9.83, 22.06], [2.137, 7.166, 19.388], [7.779, 8.811, 14.844], [5.735, 2.602, 16.086], [8.311, 3.17, 15.87], [2.641, 6.074, 17.2], [5.005, 6.307, 14.938], [2.795, 3.998, 15.413], [5.532, 9.798, 14.399], [8.861, 1.387, 16.45], [0.6, 5.502, 15.366], [1.44, 9.593, 15.725], [0.317, 7.329, 13.983], [8.709, 5.058, 14.898], [8.095, 2.16, 18.306], [6.398, 8.762, 18.538], [1.495, 1.186, 14.232], [4.934, 4.06, 14.395], [6.281, 7.713, 12.986]]}, "run_times": ["melt and quench of 2 cells with the learned potential PET-MAD, 64 runs (162 atoms): 1,901 to 6,134 s each on 4 vCPUs (AMD EPYC, Intel Xeon).", "r²SCAN relaxation, 128 runs (162 atoms): 123 to 1,045 s each on 16 vCPUs (AMD EPYC, Intel Xeon).", "HSE06 single point, 4 runs (162 atoms): 644 to 1,051 s each on 16 vCPUs (Intel Xeon)."]}